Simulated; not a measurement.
{"formula": "Mn5Fe2", "space_group": "C2/c", "property": "magnetic ground state among collinear orders", "method": {"name": "r²SCAN", "program": "dft", "known_error": "On metals of V to Ni other than oxides and halides in our tests, it told rightly whether a magnet has a net moment or is an antiferromagnet in 82 of 96, made strong magnets' net moments 14% too large on average, and gave moments to 13 of 22 that have no magnetic order. Its competing phases and elements may have used one too. Put on one zero, their energies agreed within 0.13 meV per atom in nine of ten, but about one magnetic run in fifty ended in another state."}, "notes": ["The moments are spins alone, and a site's is that within a sphere whose radius is about 0.4 of its atom's shortest bond.", "A label such as Mn1 counts that element's sites, in the structure's order.", "r²SCAN puts the magnetic metals Cr, Fe and Co too low in energy beside many of their compounds, so one that has been made can seem unstable, most of all where that element is among its competing phases.", "r²SCAN can give a metal moments that are too large, or that the real one lacks, and can choose the wrong order.", "r²SCAN's large moments on Mn made several metals' volumes over 5% too large in our tests."], "caution": "Some of these results are doubtful; see the notes after them.", "structure": {"cell": {"a": 11.567, "b": 4.813, "c": 6.697, "beta": 90.88}, "sites": [["Mn", "4e", 0, 0.1538, 0.25], ["Mn", "8f", 0.1365, 0.1423, 0.9617], ["Mn", "8f", 0.2176, 0.3596, 0.3258], ["Fe", "8f", 0.0666, 0.3702, 0.6091]], "relaxed_in": "r²SCAN", "starting_structure": "a calculated one from the Alexandria database"}, "values": {"magnetic_order": "antiferromagnetic", "kind_of_order_is_decided_in_this_method": true, "net_moment_μB_per_formula_unit": 0.0, "site_moments_μB": {"Mn1": [3.58, -3.58], "Mn2": [3.43, -3.43], "Mn3": [3.5, -3.5], "Fe": [2.61, -2.61]}, "list_of_orders": [{"order": "the ground state's order (spins opposed in all of the Mn1–Mn2 pairs at 2.51 Å, all of the Mn2–Mn3 pairs at 2.58 Å, all of the Fe–Mn1 pairs at 2.60 Å and none of the Fe–Mn3 pairs at 2.60 Å)", "energy_meV_per_magnetic_atom": -159}, {"order": "spins opposed in all of the Mn1–Mn2 pairs at 2.51 Å, all of the Mn2–Mn3 pairs at 2.58 Å, none of the Fe–Mn1 pairs at 2.60 Å and none of the Fe–Mn3 pairs at 2.60 Å", "energy_meV_per_magnetic_atom": -128}, {"order": "spins opposed in all of the Mn1–Mn2 pairs at 2.51 Å, all of the Mn2–Mn3 pairs at 2.58 Å, none of the Fe–Mn1 pairs at 2.60 Å and all of the Fe–Mn3 pairs at 2.60 Å", "energy_meV_per_magnetic_atom": -82}, {"order": "parallel spins", "energy_meV_per_magnetic_atom": 0}, {"order": "Fe opposed to Mn (spins opposed in none of the Mn1–Mn2 pairs at 2.51 Å, none of the Mn2–Mn3 pairs at 2.58 Å, all of the Fe–Mn1 pairs at 2.60 Å and all of the Fe–Mn3 pairs at 2.60 Å)", "energy_meV_per_magnetic_atom": 92}]}, "ground_state": {"method": "r²SCAN", "program": "dft", "energy_above_hull_meV_per_atom": 81}, "notes_on_the_results": {"notes": ["By their coarse meshes of k-points, the list's energies can be several meV off.", "Spins are parallel out to 2.45 Å, and opposed in all of the Mn1–Mn2 pairs at 2.51 Å and in all at 2.54 Å.", "This is the lowest state found from 86 collinear starts. The list's distances and energies, per Mn or Fe atom, are from rougher runs with fewer k-points, on one structure close to the final one. With the two compared states relaxed and with the full k-points, this state lies 80 meV per Mn or Fe atom below the state that parallel spins led to. Some spins of a parallel start turned over by themselves, so there is no relaxed parallel state to compare with. The list leaves out further states, from −79 up."]}}